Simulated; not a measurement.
{"formula": "Nb2FeNiSn2", "space_group": "I-42d", "property": "relaxed structure and formation energy", "method": {"name": "r²SCAN", "program": "dft", "known_error": "On alloys and other crystals with few anions or none in our tests, it missed measured formation enthalpies by 0.05 eV per atom and volumes by 1.5% on average. Its competing phases and elements may have used one too. Put on one zero, their energies agreed within 0.13 meV per atom in nine of ten, but about one magnetic run in fifty ended in another state."}, "notes": ["A learned potential took the relaxation's first steps, and DFT finished it. No distortion of lower symmetry was looked for, except any that an order of spins or orbitals brings, so the crystal may be unstable against one.", "The values with spin–orbit coupling rest on a further run, with no atom moved. All the others leave it out.", "The hull is built from a list of measured and predicted phases of these elements, in the same method. Most of those were relaxed by a learned potential and then loosely by DFT, which in a few left the potential's cell as it was.", "In our tests the cohesive energies of 22 transition metals missed by 0.4 eV per atom on average, and a compound carries its elements' errors in proportion.", "Our list of phases has no other structure of this formula, so none was compared.", "r²SCAN puts the magnetic metals Cr, Fe and Co too low in energy beside many of their compounds, so one that has been made can seem unstable, most of all where that element is among its competing phases. In our tests, the formation energies of CoSb, Co₂P, Zr₂Co, HfCo₂, FeGe, FeSi and Cr₃Si lay about 0.1 to 0.2 eV per atom above measured ones, but those of Pt's alloys with Cr or Fe (CrPt₃, FePt, FePt₃ and Fe₃Pt) lay about as far below.", "In an intermetallic compound, boride, carbide or silicide of a transition metal, the gap in r²SCAN can be too wide as well as too narrow."], "caution": "Some of these results are doubtful; see the notes after them.", "values": {"formation_energy_eV_per_atom": -0.227, "energy_above_hull_meV_per_atom": 0, "cohesive_energy_eV_per_atom": 5.01, "band_gap_eV": 0.54, "gap_is_direct": false, "least_direct_gap_eV": 0.98, "density_g_per_cm3": 8.47, "volume_Å3_per_atom": 17.58, "magnetic_order": "none", "formation_energy_with_spin_orbit_eV_per_atom": -0.228, "band_gap_with_spin_orbit_eV": 0.53, "least_direct_gap_with_spin_orbit_eV": 0.98, "dimensions_of_bonding": 3, "is_polar": false, "nearest_neighbours_Å": {"Nb–Fe": 2.54, "Ni–Sn": 2.56}, "neighbours": {"Nb": "2 Fe at 2.54 Å, 2 Ni at 2.62 Å and 6 Sn (1 at 2.93, 4 at 2.98 and 1 at 3.02 Å)", "Fe": "4 Nb at 2.54 Å and 4 Sn at 2.60 Å", "Ni": "4 Sn at 2.56 Å and 4 Nb at 2.62 Å", "Sn": "2 Ni at 2.56 Å, 2 Fe at 2.60 Å and 6 Nb (1 at 2.93, 4 at 2.98 and 1 at 3.02 Å)"}, "lowest_mixture_of_other_formulas": [{"formula": "Nb4Ni5Sn5", "space_group": "I-4", "share_of_atoms": 0.467, "formation_energy_eV_per_atom": -0.295, "structure_is_from": "OQMD"}, {"formula": "Nb6Sn5", "space_group": "Immm", "share_of_atoms": 0.367, "formation_energy_eV_per_atom": -0.183, "structure_is_from": "the Materials Project"}, {"formula": "Fe", "share_of_atoms": 0.167}], "energy_above_that_mixture_meV_per_atom": -22}, "structure": {"cell": {"a": 5.955, "c": 11.897}, "sites": [["Nb", "8d", 0.2378, 0.25, 0.125], ["Fe", "4a", 0, 0, 0], ["Ni", "4b", 0, 0, 0.5], ["Sn", "8d", 0.745, 0.25, 0.125]], "relaxed_in": "r²SCAN", "before_relaxation": {"source": "a calculated one from the Open Quantum Materials Database", "space_group": "I-42d", "cell": {"a": 5.989, "c": 11.95}, "sites": [["Nb", "8d", 0.2383, 0.25, 0.125], ["Fe", "4a", 0, 0, 0], ["Ni", "4b", 0, 0, 0.5], ["Sn", "8d", 0.7456, 0.25, 0.125]]}}, "notes_on_the_results": {"notes": ["With a gap as narrow as this crystal's, r²SCAN can put the wrong valley lowest, as it does in Ge.", "The formation energy is relative to bcc Nb, ferromagnetic bcc Fe, ferromagnetic fcc Ni and grey Sn.", "The relaxed crystal is itself among the listed phases, one from OQMD.", "No moments survive from a start with parallel spins.", "The band gap is indirect, from a point near k = (0.47, 0.47, 0.59) to a point near k = (0, 0, 0.78). The least direct gap lies at a point near k = (0, 0, 0.28). Here k is in the reciprocal axes of the conventional cell."]}, "run_times": {"relaxation_and_ground_state": ["The learned potential PET-OMat, first guess at the structure, which DFT may not use (12 atoms): 6 s on 4 vCPUs (AMD EPYC).", "r²SCAN single point, 4 runs (12 atoms): from 16 s (75 k-points) to 37 s (75 k-points, spin-polarised) on 4 vCPUs (AMD EPYC), summing to 99 s.", "r²SCAN relaxation (12 atoms, 5×5×5 k-mesh, 5 steps): 23 s on 4 vCPUs (AMD EPYC).", "r²SCAN single point with band energies, 3 runs (12 atoms, 147 k-points): from 23 s (bands at 31 k-points) to 35 s (bands at 23 k-points) on 4 vCPUs (AMD EPYC), summing to 92 s.", "r²SCAN+SOC single point with band energies (12 atoms, 75 k-points, bands at 10 k-points): 21 s on 16 vCPUs (AMD EPYC).", "Together these used 20 vCPU-minutes."]}}